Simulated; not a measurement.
{"formula": "MgNi2TeO6", "space_group": "P2_1/c", "property": "band gap", "method": {"name": "HSE06, without phonons or spin–orbit coupling, but for the values that name the coupling", "program": "dft", "known_error": "In our tests on 44 magnetic insulators of 3d metals, HSE06 missed the measured gap, mostly an edge of absorption, by 0.7 eV on average, and was usually too wide."}, "notes": ["HSE06's band edges were sought on its k-mesh, at points where the ground state's bands lie at or near their edges, and where its own levels pointed to a narrower gap. So a place that symmetry doesn't fix is usually taken from those bands, and is only rough.", "Excitations within a partly filled d shell can absorb light far below this gap.", "That is with the moments along c, and is only an estimate, since a magnet's band edges may be other states in the two methods.", "Coordinates of k are in the reciprocal axes of the conventional cell.", "The remaining notes are on the crystal's structure and ground state.", "r²SCAN+U can choose the wrong magnetic order, or give one to a crystal that really has none."], "values": {"band_gap_eV": 4.04, "gap_type": "indirect, but nearly direct", "valence_top_at": "near k = (0.19, 0, −0.52)", "conduction_bottom_at": "Γ", "least_direct_gap_eV": 4.06, "least_direct_gap_at": "Γ", "band_gap_with_spin_orbit_eV": 4.04, "sizes_of_the_largest_moments_within_atomic_spheres_μB": {"Ni": 1.7}}, "structure": {"cell": {"a": 5.149, "b": 5.248, "c": 9.221, "beta": 123.11}, "sites": [["Mg", "2a", 0, 0, 0], ["Ni", "4e", 0.2022, 0.0445, 0.7055], ["Te", "2d", 0.5, 0, 0.5], ["O", "4e", 0.1476, 0.1799, 0.4672], ["O", "4e", 0.2185, 0.7115, 0.3947], ["O", "4e", 0.4111, 0.1039, 0.277]], "relaxed_in": "r²SCAN+U (U = 2.4 eV on Ni)", "starting_structure": "a calculated one from the Alexandria database"}, "ground_state": {"method": "r²SCAN+U", "program": "dft", "energy_above_hull_meV_per_atom": 68, "band_gap_eV": 3.03, "band_gap_with_spin_orbit_eV": 3.03, "magnetic_order": "antiferromagnetic"}, "notes_on_the_results": {"notes": ["Spin–orbit coupling doesn't change the gap in r²SCAN+U on this structure, and so is taken not to change HSE06's.", "The remaining notes are on the crystal's structure and ground state.", "The crystal lies 68 meV per atom above another structure of this formula, one from our own calculations in space group R3."]}, "run_times": {"this_property": ["HSE06 single point with band energies (20 atoms, 24 k-points, bands at 5 k-points, spin-polarised): 86 s on 16 vCPUs (AMD EPYC)."]}}